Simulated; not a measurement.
{"formula": "ZrRuGe", "space_group": "Ima2", "property": "Bader charges", "method": {"name": "r²SCAN, with Bader's analysis of the density", "program": "our DFT code", "known_error": "In our tests on over 100 crystals, our DFT code's and VASP's mean charges of an element differed by 0.01 e in the median, and by about 0.3 e at most, in perchlorates, where our DFT code's match a calculation with all the electrons."}, "notes": ["Sites are numbered by element in the order of the structure's list, and are given only where an element's atoms differ by 0.05 e or more.", "A Bader charge is not an oxidation state: in a salt it's usually smaller, and in an alloy it also counts how the atoms share the space.", "Our own script averages the atoms' charges, and gives any maximum of the density on a bond between two like atoms of a non-metal or metalloid to those atoms.", "Electrons between the atoms, as in an electride, count as an atom's unless the density has a maximum there."], "values": {"mean_charges_e": {"Zr": 1.62, "Ru": -0.8, "Ge": -0.82}, "charges_of_unlike_sites_e": {"Zr1": 1.62, "Zr2": 1.6, "Zr3": 1.65, "Ge1": -0.29, "Ge2": -1.08}, "mean_basin_volumes_Å3": {"Zr": 13.4, "Ru": 18.7, "Ge": 17.3}}, "structure": {"cell": {"a": 7.506, "b": 11.668, "c": 6.779}, "sites": [["Zr", "4b", 0.25, 0.0017, 0], ["Zr", "4b", 0.25, 0.2216, 0.3542], ["Zr", "4b", 0.25, 0.6961, 0.8832], ["Ru", "4a", 0, 0, 0.3378], ["Ru", "8c", 0.0299, 0.6231, 0.2052], ["Ge", "4b", 0.25, 0.0273, 0.5893], ["Ge", "8c", 0.0056, 0.6674, 0.5803]], "relaxed_in": "r²SCAN", "starting_structure": "a calculated one from the Materials Project"}, "ground_state": {"method": "r²SCAN", "program": "our DFT code", "energy_above_hull_meV_per_atom": 0, "magnetic_order": "none"}, "run_times": {"this_property": ["Our DFT code, r²SCAN single point with Bader charges (18 atoms, 300 k-points): 52 s on 16 vCPUs (Intel Xeon)."]}}